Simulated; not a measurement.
{"step": "Sc(Cp)* → Sc(cyclo[CCHCHCHCH])* + H*", "abbreviations": {"Cp": "cyclopentadienyl, C5H5"}, "face": "ScSi(010)", "about": "Part of a network of reactions for the thermal atomic layer deposition of ScSi on itself. The slab was cut from the crystal at rev-vdW-DF2's lattice (a = 3.975, b = 9.870, c = 3.658 Å), and is 7.6 Å thick, with its lowest 50% of atoms held and Sc and Si outermost. In rev-vdW-DF2 it had the lowest surface energy of 26 endings of 9 low-index faces that aren't polar, each in its smallest cell, at chemical potentials midway between those of the film's equilibria with its two neighbouring solids. In rev-vdW-DF2's tests of this slab with Cl, CO and an adatom, a finer k-mesh than the energies' moved an energy of adsorption by up to 0.01 eV (0.6%), a wider cell (where the site was the same) by 0.007 eV (0.3%), and more held layers by 0.02 eV (1.1%), where the percentages are of those energies' mean size. Its low work function can bring the program's warning of density in the vacuum, but 7.5 Å more vacuum moved the energies of HN(CH₃)₂, CH₃ and Br by at most 0.001 eV (0.1% of their binding).", "method": "Plane-wave PAW DFT in our DFT code. rev-vdW-DF2 made the structures and vibrations, from starts that learned potentials proposed, and r²SCAN+rVV10, optB88-vdW and RPBE are single points on those structures. optB88-vdW is close kin to rev-vdW-DF2, so their agreement shows little, and RPBE has no dispersion, so it binds large fragments too weakly. A star marks what is adsorbed. Each fragment is alone in its cell on a clean face, where a film that grows is crowded and rough. Energies are electronic, with no zero-point energy unless they say so. The slab is Sc32Si32, with its lowest 32 atoms held, in a cell of 1.16 nm² by 25 Å, with a dipole correction. Its k-mesh is 2×2 shifted for structures and 3×3 for energies, which are extrapolated from a Gaussian smearing of 0.2 eV. Each energy had a search for lower electronic states. rev-vdW-DF2's also tested for a magnet, and the other methods have spin only where it found one. Wavenumbers are with the slab held still, so by the reduced mass the stretch of a bond to one of its atoms is too low, by up to about half where that atom is much the lighter. Reactants and products are each at their lowest found, and apart, from runs that aren't among those timed here. Atoms count as bonded within 1.22 times the sum of their covalent radii plus 0.1 Å, and hollows of different stacking aren't told apart.", "search": "The learned potential PET-MAD began 18 scans and 40 guesses with the bonds half made, and refined the lowest, which it also tried at 24 other places. Another learned potential climbed from 32 copies of the lowest tops. DFT tried 3 of the lowest paths, and a lower one may exist. Moves between sites and conformers are taken to be faster than the step. One calculator jumped between all these structures, which is the likely cause of any warning on its trajectory's energy.", "known_errors": ["Against 15 barriers of small molecules on Ru, Rh, Ir and NiAl, derived from measurements (three are those of functionals that match molecular beams, one of them RPBE), the mean absolute error was 0.41 eV (46% of the mean size) in rev-vdW-DF2, 0.50 (55%) in r²SCAN+rVV10, 0.35 (39%) in optB88-vdW and 0.16 (18%) in RPBE. On average rev-vdW-DF2 put the 7 from the gas 0.56 eV (77%) too low, the 5 splittings on the surface 0.29 eV (31%) too low and the 3 recombinations 0.28 eV (22%) too high. In rev-vdW-DF2, 29 differences between them of over 0.2 eV (0.87 on average) were 58% off, and 86% had the right sign. So rev-vdW-DF2 missed our pass mark (0.2 eV and 25%, with differences under 50% off and 85% right in sign). RPBE met it. Trends between faces are barely tested. No measured case had a halogen, a precursor or a large ligand, or was on Mo or a silicide.", "In all 26 whole reactions that were checked against tabulated enthalpies (of metal halides, carbonyls and RuO₄), all four methods put the way from the gaseous precursor to the film too far uphill, by a mean 1.6 to 1.9 eV a molecule (47% to 57% of the mean size). Their spread doesn't show this error, and how it's shared among the steps is unknown.", "A random 162 steps were searched again on PET-MAD alone, about three times as hard and from another seed. In rev-vdW-DF2 its top was over 0.1 eV lower (about 14% of a typical barrier) in 24, and that much higher in 11. Only 10 of the lower ones were converged saddles that lead to the products, and those were at most 0.5 eV lower.", "As a test of the program alone, VASP made r²SCAN+rVV10 single points on the same structures for 1099 steps of smaller fragments without spin. Its barriers differed from our DFT code's by a mean 0.004 eV (0.6% of their mean size), and by at most 0.03."], "outcome": "The top is a saddle that was converged on DFT's forces, with a negative curvature along its mode. DFT relaxations from its two sides gave the structures before and after it. Those could stop at 0.05 eV/Å, so either may be a shelf and no true minimum.", "top_above_the_reactants_eV": {"rev-vdW-DF2": 0.82, "r²SCAN+rVV10": 0.93, "optB88-vdW": 0.86, "RPBE": 0.94, "range": "0.12 eV, 14% of their mean size (0.11 eV without RPBE)"}, "reaction_energy_eV": {"rev-vdW-DF2": -0.16, "r²SCAN+rVV10": -0.2, "optB88-vdW": -0.19, "RPBE": 0.0, "range": "0.20 eV, 145% of their mean size (0.04 eV without RPBE)", "signs": "too near zero to tell"}, "rates": {"about": "By transition-state theory, at kT/h over the highest in free energy of the top and the two sides, with no tunnelling, diffusion or count of equivalent paths. Where two fragments meet, a constant is per site, and is to be multiplied by both coverages. The adsorbate's atoms vibrate harmonically on a rigid slab, with imaginary modes and those under 50 cm⁻¹ raised to that, which understates the entropy of what is loosely bound.", "°C": [200, 300, 400], "forward": {"rev-vdW-DF2_zero_point_change_to_the_top_eV": -0.19, "rev-vdW-DF2_prefactor_over_the_top_at_300_°C_per_s": "3.7e+12", "log10_rate_constant_per_s": {"rev-vdW-DF2": [5.8, 7.0, 7.9], "r²SCAN+rVV10": [4.6, 6.1, 7.1], "optB88-vdW": [5.4, 6.7, 7.7], "RPBE": [4.5, 6.0, 7.0], "range": [1.3, 1.0, 0.9], "range_without_RPBE": [1.2, 0.9, 0.8]}}, "backward": {"rev-vdW-DF2_zero_point_change_to_the_top_eV": -0.05, "rev-vdW-DF2_prefactor_over_the_top_at_300_°C_per_s": "1.3e+13", "log10_rate_constant_per_s": {"rev-vdW-DF2": [3.2, 5.0, 6.2], "r²SCAN+rVV10": [1.6, 3.7, 5.1], "optB88-vdW": [2.4, 4.3, 5.7], "RPBE": [3.6, 5.3, 6.5], "range": [2.0, 1.6, 1.4], "range_without_RPBE": [1.6, 1.3, 1.1]}}}, "in_rev-vdW-DF2": {"apart": {"Sc(Cp)*": "Sc to 4 Sc and 1 Si; C to 1 Sc (×2); H to 1 Sc (×2)", "Sc(cyclo[CCHCHCHCH])*": "Sc to 4 Sc and 1 Si; C to 2 Sc; C to 1 Sc (×2)", "H*": "H to 2 Sc"}, "along_the_path": {"before": {"eV_against_the_top_on_the_structures_mesh": -0.83, "parting_C10–H11_Å": 1.11, "bonded": "Sc to 4 Sc and 1 Si; C to 1 Sc (×2); H to 1 Sc (×2)"}, "top": {"eV_against_the_top_on_the_structures_mesh": 0.0, "parting_C10–H11_Å": 1.7, "bonded": "Sc to 4 Sc and 1 Si; C to 1 Sc (×2); H to 1 Sc (×2)"}, "after": {"eV_against_the_top_on_the_structures_mesh": -0.46, "parting_C10–H11_Å": 2.68, "bonded": "Sc to 4 Sc and 1 Si; C to 1 Sc (×2); H to 1 Sc; H to 2 Sc and 1 Si"}}, "at_the_top": {"bonds_to_the_slab_Å": {"Sc1–Si(s)": [2.63], "Sc1–Sc(s)": [3.36, 3.38, 3.44, 3.44], "C8–Sc(s)": [2.63], "H9–Sc(s)": [2.2], "C10–Sc(s)": [2.27], "H11–Sc(s)": [2.0]}, "own_bonds_Å": {"Sc1–C2": 2.4, "Sc1–C4": 2.52, "C2–C4": 1.43, "Sc1–C6": 2.48, "C4–C6": 1.41, "Sc1–C8": 2.34, "C6–C8": 1.44, "Sc1–C10": 2.33, "C2–C10": 1.44, "C8–C10": 1.47}, "bader_charge_e": -0.46, "bader_charges_e": {"Sc1": 1.1, "C2": -0.2, "C4": -0.15, "C6": -0.17, "C8": -0.35, "C10": -0.47}, "work_function_eV": {"clean": 2.93, "with_it": 3.13}, "d_band_centre_of_the_bonded_atoms_when_clean_eV": 1.38, "moment_of_the_cell_μB": 0.6, "largest_move_of_a_slab_atom_Å": 0.11, "wavenumbers_cm-1": "1057i 69 82 107 142 176 198 258 297 349 476 577 637 753 763 788 825 850 876 951 1027 1042 1088 1113 1174 1228 1305 1356 1401 2809 3084 3101 3117", "structure_Å": "Sc1 0.00 0.00 2.16; C2 0.24 -2.08 3.31; H3 -0.65 -2.69 3.45; C4 0.74 -1.15 4.27; H5 0.31 -0.94 5.25; C6 1.86 -0.51 3.72; H7 2.48 0.25 4.20; C8 2.08 -1.05 2.40; H9 3.08 -1.09 1.92; C10 1.06 -2.07 2.13; H11 1.79 -3.29 1.21; Si(s) -0.03 0.04 -0.48; Sc(s) -0.28 2.71 0.05; Sc(s) 2.65 0.04 0.08; Sc(s) -2.71 0.09 0.04; Sc(s) 0.25 -2.66 0.09"}}, "doubts": ["Some of these results are doubtful; see the notes after them."], "notes_on_the_results": {"doubts": ["The top had the program's warning on its electronic state: cancelled moments."]}, "run_times": ["a search for a fragment's poses with the learned potential PET-MAD (75 atoms): 412 s on 16 vCPUs (AMD EPYC).", "a search for a step's saddles with the learned potential PET-MAD (75 atoms): 435 s on 16 vCPUs (AMD EPYC).", "rev-vdW-DF2 search for a saddle and its ends in our DFT code, with the learned potential PET-MAD choosing the steps (75 atoms): 1,504 s on 16 vCPUs (AMD EPYC).", "rev-vdW-DF2 relaxation of a slab in our DFT code (64 atoms): 66 s on 16 vCPUs (Intel Xeon).", "rev-vdW-DF2 single point on a slab in our DFT code, with a search for lower electronic states, 3 runs (64 to 75 atoms): 26 to 718 s each on 16 vCPUs (AMD EPYC, Intel Xeon).", "r²SCAN+rVV10 single point on a slab in our DFT code, with a search for lower electronic states, 2 runs (64 to 75 atoms): 99 to 862 s each on 16 vCPUs (AMD EPYC, Intel Xeon).", "optB88-vdW single point on a slab in our DFT code, with a search for lower electronic states, 2 runs (64 to 75 atoms): 34 to 1,248 s each on 16 vCPUs (AMD EPYC, Intel Xeon).", "RPBE single point on a slab in our DFT code, with a search for lower electronic states, 2 runs (64 to 75 atoms): 48 to 532 s each on 16 vCPUs (Intel Xeon).", "searches for saddles and their ends with a learned potential, and not DFT (75 atoms): 17 s on one shared H100.", "rev-vdW-DF2 force constants of an adsorbate by finite differences in our DFT code, 2 runs (75 atoms): 804 to 2,127 s each on 16 vCPUs (AMD EPYC, Intel Xeon)."]}